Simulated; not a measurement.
{"formula": "Mn3VTe8", "space_group": "R-3m", "property": "magnetic moments under pressure", "method": {"name": "r²SCAN+rVV10, from cells of slightly less and more volume with the shape and atoms relaxed, at 0 K", "program": "dft", "known_error": "In our tests of r²SCAN on three strongly magnetic metals, the net moment's fall with pressure was within 12% of the measured one in two of them, but three times too small in YFe₂, and in 29 crystals whose d ln m/d ln V was 1 or more, another meta-GGA found no magnetic order in half, and typically differed by a factor of two in the rest."}, "notes": ["Its molecules, chains or layers are only weakly bound to one another, so the modulus, and any slope per GPa, is rough.", "The values leave out spin–orbit coupling.", "The remaining notes are on the crystal's structure and ground state.", "r²SCAN+rVV10 can give a metal moments that are too large, or that the real one lacks, and can choose the wrong order."], "caution": "The crystal's structure or ground state is in some doubt; see the notes after the results.", "values": {"log_moment_slope_with_log_volume": 0.48, "hydrostatic_bulk_modulus_GPa": 30.5}, "structure": {"cell": {"a": 7.64, "c": 19.168}, "sites": [["Mn", "9d", 0.5, 0, 0.5], ["V", "3b", 0, 0, 0.5], ["Te", "6c", 0, 0, 0.2477], ["Te", "18h", 0.1666, 0.8334, 0.0847]], "relaxed_in": "r²SCAN+rVV10", "starting_structure": "a calculated one from the Alexandria database"}, "ground_state": {"method": "r²SCAN+rVV10", "program": "dft", "energy_above_hull_meV_per_atom": 30, "magnetic_order": "ferromagnetic", "kind_of_order_is_decided_in_this_method": false}, "notes_on_the_results": {"notes": ["With 2% less and more volume (steps of 0.02 in ln V), and the shape and atoms relaxed, in the same magnetic order, the pressure changes by +0.66 and −0.56 GPa, which is a bulk modulus of 30.5 GPa. Each 1% of volume changes a by 0.24% and c by 0.51%.", "The integral of the spin density's size, which is 1.33 μB per atom, changes by −0.96% when squeezed and by +0.97% when stretched, so d ln m/d ln V is 0.48. The net moment changes by +0.032 and −0.042 μB per formula unit.", "The remaining notes are on the crystal's structure and ground state.", "The magnetic order is undecided, since the lowest states are too close to rank with confidence."]}, "run_times": {"this_property": ["r²SCAN+rVV10 relaxation in a fixed cell, 7 runs (12 atoms, 7×7×7 k-mesh, spin-polarised): from 17 s (1 step) to 56 s (2 steps) on 16 vCPUs, summing to 3.5 min."]}}